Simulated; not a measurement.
{"formula": "Cr2Ti3Sb(PO4)6", "space_group": "P1", "property": "relaxed structure and formation energy", "method": {"name": "r²SCAN+U (U = 1 eV on Cr and 1.4 eV on Ti)", "program": "dft", "known_error": "On oxides and halides with a U in our tests, it missed measured formation enthalpies by 0.03 eV per atom and volumes by 1% on average. Its competing phases and elements may have used any of our builds. Put on one zero, their energies agreed within 0.13 meV per atom in nine of ten, but about one magnetic run in fifty ended in another state."}, "notes": ["A learned potential took the relaxation's first steps, and DFT finished it. No distortion of lower symmetry was looked for, except any that an order of spins or orbitals brings, so the crystal may be unstable against one.", "The values with spin–orbit coupling rest on a further run, with no atom moved and the spins started along c. All the others leave it out.", "The hull is built from a list of measured and predicted phases of these elements, in the same method. Most of those were relaxed by a learned potential and then loosely by DFT, which in a few left the potential's cell as it was.", "The energies of the metals with a U, and of O₂, F₂ and Cl₂, each have a shift that is fitted to measured formation enthalpies.", "A label such as Cr1 counts that element's sites, in the structure's order.", "The formation energy is relative to Cr's fitted energy, Ti's fitted energy, rhombohedral Sb, black P (measured enthalpies usually start from red P or else from white P, which lies higher) and O₂'s fitted energy.", "In our tests on oxides, the gap in r²SCAN with a U missed measured ones by 0.5 eV on average, and was about as often too wide as too narrow.", "r²SCAN+U can choose the wrong magnetic order, or give one to a crystal that really has none.", "With a U, an order of the d orbitals can distort a crystal far more than it really does."], "caution": "Some of these results are doubtful; see the notes after them.", "structure": {"cell": {"a": 8.557, "b": 8.567, "c": 8.599, "alpha": 119.54, "beta": 92.53, "gamma": 116.59}, "sites": [["Cr", "1a", 0, 0, 0], ["Cr", "1a", 0.4804, 0.9609, 0.4875], ["Ti", "1a", 0.1166, 0.2663, 0.847], ["Ti", "1a", 0.3369, 0.6689, 0.6378], ["Ti", "1a", 0.6298, 0.2652, 0.3547], ["Sb", "1a", 0.842, 0.6681, 0.1214], ["P", "1a", 0.0058, 0.7504, 0.5657], ["P", "1a", 0.253, 0.7764, 0.0301], ["P", "1a", 0.4514, 0.497, 0.2413], ["P", "1a", 0.5044, 0.4373, 0.7219], ["P", "1a", 0.7126, 0.1592, 0.9435], ["P", "1a", 0.9499, 0.1873, 0.4413], ["O", "1a", 0.0138, 0.9372, 0.7422], ["O", "1a", 0.1, 0.4161, 0.5151], ["O", "1a", 0.1316, 0.8533, 0.0055], ["O", "1a", 0.1455, 0.5568, 0.9946], ["O", "1a", 0.2009, 0.787, 0.6067], ["O", "1a", 0.2672, 0.3261, 0.0781], ["O", "1a", 0.3525, 0.3333, 0.7838], ["O", "1a", 0.3582, 0.7601, 0.8862], ["O", "1a", 0.4022, 0.9411, 0.2343], ["O", "1a", 0.4159, 0.6582, 0.403], ["O", "1a", 0.4526, 0.5234, 0.6218], ["O", "1a", 0.5092, 0.3827, 0.301], ["O", "1a", 0.5336, 0.2612, 0.5684], ["O", "1a", 0.564, 0.9644, 0.7451], ["O", "1a", 0.6058, 0.6286, 0.1946], ["O", "1a", 0.6616, 0.1613, 0.1132], ["O", "1a", 0.6889, 0.6245, 0.8819], ["O", "1a", 0.7236, 0.3438, 0.9482], ["O", "1a", 0.7551, 0.1537, 0.4155], ["O", "1a", 0.8499, 0.5378, 0.5283], ["O", "1a", 0.8952, 0.1661, 0.9552], ["O", "1a", 0.9533, 0.0413, 0.2469], ["O", "1a", 0.9648, 0.7452, 0.391], ["O", "1a", 0.9759, 0.139, 0.5849]], "relaxed_in": "r²SCAN+U (U = 1 eV on Cr and 1.4 eV on Ti)", "before_relaxation": {"source": "a calculated one from the Alexandria database", "space_group": "R3", "cell": {"a": 8.739, "c": 21.633}, "sites": [["Cr", "3a", 0, 0, 0], ["Cr", "3a", 0, 0, 0.4958], ["Ti", "3a", 0, 0, 0.1443], ["Ti", "3a", 0, 0, 0.3513], ["Ti", "3a", 0, 0, 0.8527], ["Sb", "3a", 0, 0, 0.6438], ["P", "9b", 0.0328, 0.3632, 0.4167], ["P", "9b", 0.0517, 0.6782, 0.9121], ["O", "9b", 0.0117, 0.1828, 0.086], ["O", "9b", 0.0187, 0.8371, 0.9172], ["O", "9b", 0.0196, 0.2299, 0.6881], ["O", "9b", 0.0315, 0.1843, 0.4192], ["O", "9b", 0.1436, 0.6714, 0.9729], ["O", "9b", 0.1487, 0.4774, 0.4714], ["O", "9b", 0.1616, 0.705, 0.2327], ["O", "9b", 0.177, 0.7102, 0.8577]]}}, "values": {"formation_energy_eV_per_atom": -2.544, "energy_above_hull_meV_per_atom": 91, "band_gap_eV": 0.93, "gap_is_direct": false, "least_direct_gap_eV": 0.95, "density_g_per_cm3": 3.38, "volume_Å3_per_atom": 12.81, "magnetic_order": "ferrimagnetic", "kind_of_order_is_decided_in_this_method": false, "net_moment_μB_per_formula_unit": 7.0, "formation_energy_with_spin_orbit_eV_per_atom": -2.543, "band_gap_with_spin_orbit_eV": 0.92, "dimensions_of_bonding": 3, "is_polar": true, "nearest_neighbours_Å": {"P–O": 1.5, "Ti–O": 1.84, "Cr–O": 2.03, "Sb–O": 2.06}, "neighbours": {"Cr1": "6 O (5 at 2.03 to 2.40 and 1 at 2.71 Å)", "Cr2": "6 O at 2.09 to 2.74 Å", "Ti1": "6 O at 1.97 to 2.18 Å [TiO₆ octahedron, uneven bonds, angles 73 to 103°]", "Ti2": "6 O at 1.84 to 2.13 Å [TiO₆ octahedron, uneven bonds, angles 73 to 102°]", "Ti3": "6 O at 1.90 to 2.17 Å [TiO₆ octahedron, uneven bonds, angles 72 to 106°]", "Sb": "6 O (4 at 2.06 to 2.16, 1 at 2.46 and 1 at 2.81 Å) [1 more O at 3.21 Å]", "P1, P2, P3, P4, P5 and P6": "4 O at 1.50 to 1.58 Å", "O1, O9, O10, O13 and O21": "1 P at 1.53 to 1.58 Å, 1 Cr at 2.03 to 2.15 Å and 1 Ti at 2.06 to 2.18 Å", "O2, O4, O7, O8, O11, O12, O16, O20 and O24": "1 P at 1.50 to 1.55 Å and 1 Ti at 1.84 to 2.04 Å (P–O–Ti 142 to 166°)", "O3": "1 P at 1.51 Å, 1 Cr at 2.04 Å (P–O–Cr 172°) and 1 Sb at 2.81 Å", "O5 and O19": "1 P at 1.54 Å, 1 Ti at 1.92 to 1.93 Å (P–O–Ti 137 to 144°) and 1 Cr at 2.51 to 2.74 Å", "O6 and O14": "1 P at 1.52 to 1.55 Å, 1 Ti at 2.01 to 2.04 Å and 1 Cr at 2.28 to 2.40 Å", "O15, O18 and O23": "1 P at 1.50 to 1.53 Å and 1 Sb at 2.06 to 2.14 Å (P–O–Sb 143 to 166°)", "O17": "1 P at 1.52 Å, 1 Sb at 2.16 Å (P–O–Sb 132°) and 1 Cr at 2.71 Å", "O22": "1 P at 1.53 Å, 1 Cr at 2.06 Å (P–O–Cr 148°) and 1 Sb at 2.46 Å"}, "shortest_distances_of_other_pairs_Å": {"Cr–Ti": 3.0, "Cr–Sb": 3.26}, "lowest_mixture_of_other_formulas": [{"formula": "Ti2O(PO4)2", "space_group": "C2/m", "share_of_atoms": 0.361, "formation_energy_eV_per_atom": -2.893, "structure_is_by_analogy": true}, {"formula": "CrPO4", "space_group": "Imma", "share_of_atoms": 0.333, "formation_energy_eV_per_atom": -2.47, "structure_is_from": "the Materials Project"}, {"formula": "TiP2O7", "space_group": "P2_1/c", "share_of_atoms": 0.278, "formation_energy_eV_per_atom": -2.761, "structure_is_by_analogy": true}, {"formula": "Sb", "share_of_atoms": 0.028}], "energy_above_that_mixture_meV_per_atom": 91}, "notes_on_the_results": {"notes": ["The crystal's relaxation moved far from the starting structure.", "The crystal's relaxation began in space group R3 with 36 atoms in the primitive cell, and didn't keep that symmetry.", "Through its 6 O, Cr1 shares faces with 1 Ti and 1 Sb, and corners with 6 P. Through its 6 O, Cr2 shares faces with 2 Ti, and corners with 6 P. Through its 6 O, each Ti shares a face with 1 Cr, and corners with 6 P. Through its 6 O, Sb shares a face with 1 Cr, and corners with 6 P. Through its 4 O, each P shares corners with 2 Cr, 3 Ti and 1 Sb.", "No other structure of this formula was found to lie lower.", "The magnetic order is undecided, since the lowest states are too close to rank with confidence.", "Occupations of the d shells' natural orbitals, out of 1 for each spin, with U = 1 eV on Cr and 1.4 eV on Ti: Cr2, majority 0.99 × 2, 0.98, 0.96, 0.19 and minority 0.13, 0.06, 0.03 × 2, 0.02; Cr1, majority 0.99, 0.98 × 2, 0.96, 0.19 and minority 0.14, 0.07, 0.05, 0.04, 0.03; Ti2, 0.28, 0.26, 0.18, 0.17, 0.16 in both spins; Ti1, majority 0.97, 0.21, 0.18, 0.11, 0.09 and minority 0.20, 0.17, 0.10, 0.09, 0.06. Other sites are left out.", "The electrons with a U may settle in several states, and this is the lowest that a search found in this cell. The orbitals with a U have less symmetry than the starting structure, and the atoms were free to follow.", "The band gap is indirect, from the zone-boundary point k = (0, 0, 0.5) to the zone-boundary point k = (0, 0.5, 0). Both edges of the gap belong to the majority spin. The least direct gap within one spin lies at the zone-boundary point k = (0, 0, 0.5). Here k is in the reciprocal axes of the conventional cell."]}, "run_times": {"relaxation_and_ground_state": ["The learned potential PET-OMat, first guess at the structure, which DFT may not use (36 atoms): 12 s on 4 vCPUs (AMD EPYC).", "r²SCAN+U single point, 4 runs (36 atoms, 3×3×3 k-mesh, spin-polarised): 77 s to 14 min each on 16 vCPUs (AMD EPYC), summing to 32 min.", "r²SCAN+U search for the lowest filling of the orbitals, 3 runs (36 atoms, spin-polarised, light settings): from 84 s (8 k-points) to 37 min (9 k-points) on 4 vCPUs (AMD EPYC), summing to 46 min.", "r²SCAN+U single point, 47 runs (spin-polarised): from 26 s (36 atoms, 3×3×3 k-mesh, light settings) to 5.2 min (72 atoms, 72 k-points) on 16 vCPUs (AMD EPYC), summing to 82 min.", "r²SCAN+U relaxation, 5 runs (spin-polarised): from 2.9 min (72 atoms, 24 k-points, 8 steps) to 12 min (36 atoms, 98 k-points, 16 steps) on 16 vCPUs (AMD EPYC), summing to 31 min.", "r²SCAN+U single point with band energies, 3 runs (36 atoms, spin-polarised): from 60 s (3×3×3 k-mesh, bands at 18 k-points) to 4.9 min (144 k-points, bands at 180 k-points) on 16 vCPUs, summing to 9.3 min.", "r²SCAN+U+SOC single point with band energies (36 atoms, 3×3×3 k-mesh, bands at 18 k-points): 1.8 min on 16 vCPUs (AMD EPYC).", "Together these used 45 vCPU-hours."]}}